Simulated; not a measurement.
{"fragment": "Cl", "formula": "Cl", "face": "PtSi(011)", "about": "Part of a network of reactions for the thermal atomic layer deposition of PtSi on itself. The slab was cut from the crystal at rev-vdW-DF2's lattice (a = 5.657, b = 3.626, c = 5.967 Å), and is 8.2 Å thick, with its lowest 50% of atoms held and Si outermost. In rev-vdW-DF2 it had the lowest surface energy of 37 endings of 9 low-index faces that aren't polar, each in its smallest cell, at chemical potentials midway between those of the film's equilibria with its two neighbouring solids. In rev-vdW-DF2's tests of this slab with Cl, CO and an adatom, a finer k-mesh than the energies' moved an energy of adsorption by up to 0.02 eV (1.4%), and more held layers by 0.11 eV (9.7%), where the percentages are of those energies' mean size.", "method": "Plane-wave PAW DFT. rev-vdW-DF2 made the structures and vibrations, from starts that learned potentials proposed, and r²SCAN+rVV10, optB88-vdW and RPBE are single points on those structures. optB88-vdW is close kin to rev-vdW-DF2, so their agreement shows little, and RPBE has no dispersion, so it binds large fragments too weakly. A star marks what is adsorbed. Each fragment is alone in its cell on a clean face, where a film that grows is crowded and rough. Energies are electronic, with no zero-point energy unless they say so. The slab is Pt48Si48, with its lowest 48 atoms held, in a cell of 1.58 nm² by 22.5 Å, with a dipole correction. Its k-mesh is 2×2 shifted for structures and 2×2 shifted for energies, which are extrapolated from a Gaussian smearing of 0.2 eV. Each energy had a search for lower electronic states. rev-vdW-DF2's also tested for a magnet, and the other methods have spin only where it found one. Free molecules and solids were relaxed in rev-vdW-DF2 too, in cells and meshes of their own, and each method has one cutoff for them and the slab. Atoms count as bonded within 1.22 times the sum of their covalent radii plus 0.1 Å, and hollows of different stacking aren't told apart. Wavenumbers are with the slab held still, so by the reduced mass the stretch of a bond to one of its atoms is too low, by up to about half where that atom is much the lighter.", "search": "The learned potential PET-MAD relaxed 32 starts, which were made by docking it at random sites. Another learned potential relaxed 48 more starts. DFT relaxed 1 of the proposed structures.", "known_errors": ["Against 9 binding energies of H, O and small molecules on Ru, Rh and Ir, derived from measurements, the mean absolute error was 0.33 eV (29% of the mean size) in rev-vdW-DF2, 0.49 (43%) in r²SCAN+rVV10, 0.33 (29%) in optB88-vdW and 0.29 (25%) in RPBE. In rev-vdW-DF2, all of them were too strong. RPBE's error is mostly that of NH₃ and two alkanes, which it binds too weakly or not at all. In rev-vdW-DF2, 7 differences between them of over 0.2 eV (0.61 on average) were 25% off, and 100% had the right sign. So rev-vdW-DF2 missed our pass mark (0.2 eV and 25%, with differences under 50% off and 85% right in sign). Trends between faces are barely tested. No measured case had a halogen, a precursor or a large ligand, or was on Mo or a compound.", "A random 75 early fragments were searched again, about three times as hard and from another seed. In rev-vdW-DF2 that found a state over 0.1 eV lower (3% of a mean formation energy) in 6 of them, by at most 0.8 eV. The larger ones among them had had about 50 to 65 starts on PET-MAD, where later ones have 112."], "adsorption_energy_eV": {"reaction": "Cl(g) → Cl*", "unpaired_electrons_in_the_gas": 1, "rev-vdW-DF2": -3.82, "r²SCAN+rVV10": -4.0, "optB88-vdW": -3.79, "RPBE": -3.49, "range": "0.51 eV, 14% of their mean size (0.21 eV without RPBE)", "signs": "agree"}, "formation_energy_eV": {"reaction": "HCl(g) → Cl* + 0.5 H2(g)", "rev-vdW-DF2": -1.54, "r²SCAN+rVV10": -1.73, "optB88-vdW": -1.58, "RPBE": -1.28, "range": "0.45 eV, 29% of their mean size (0.19 eV without RPBE)", "signs": "agree"}, "desorption": {"about": "Whole, by detailed balance with an ideal gas, assuming that every collision sticks with no barrier, on 15 sites a nm². It may react sooner. The adsorbate's atoms vibrate harmonically on a rigid slab, with imaginary modes and those under 50 cm⁻¹ raised to that, which understates the entropy of what is loosely bound.", "°C": [200, 300, 400], "rev-vdW-DF2_zero_point_change_on_adsorbing_eV": 0.03, "free_energy_of_adsorption_at_10_Pa_eV": {"rev-vdW-DF2": [-2.83, -2.63, -2.43], "r²SCAN+rVV10": [-3.02, -2.81, -2.61], "optB88-vdW": [-2.8, -2.6, -2.4], "RPBE": [-2.5, -2.3, -2.09]}, "log10_rate_constant_per_s": {"rev-vdW-DF2": [-26.0, -19.0, -14.1], "r²SCAN+rVV10": [-28.0, -20.6, -15.5], "optB88-vdW": [-25.7, -18.8, -13.9], "RPBE": [-22.5, -16.1, -11.6], "range": [5.5, 4.5, 3.9], "range_without_RPBE": [2.3, 1.8, 1.6]}}, "in_rev-vdW-DF2": {"bonded": "Cl to 1 Si", "bonds_to_the_slab_Å": {"Cl1–Si(s)": [2.07]}, "bader_charge_e": -0.72, "work_function_eV": {"clean": 5.07, "with_it": 5.14}, "largest_move_of_a_slab_atom_Å": 0.07, "wavenumbers_cm-1": "71 86 335", "structure_Å": "Cl1 0.00 0.00 1.96; Si(s) -0.35 0.25 -0.07"}, "run_times": ["a search for a fragment's poses with the learned potential PET-MAD (97 atoms): 57 s on 16 vCPUs (AMD EPYC).", "relaxations with a learned potential, and not DFT (97 atoms): 2 s on one shared H100.", "rev-vdW-DF2 relaxation of a slab, 2 runs (96 to 97 atoms): 43 to 53 s each on 16 vCPUs (AMD EPYC).", "rev-vdW-DF2 single point on a slab, with a search for lower electronic states, 3 runs (96 to 97 atoms): 43 to 395 s each on 16 vCPUs (AMD EPYC).", "r²SCAN+rVV10 single point on a slab, with a search for lower electronic states, 2 runs (96 to 97 atoms): 204 to 889 s each on 16 vCPUs (AMD EPYC, Intel Xeon).", "optB88-vdW single point on a slab, with a search for lower electronic states, 2 runs (96 to 97 atoms): 37 to 54 s each on 16 vCPUs (AMD EPYC).", "RPBE single point on a slab, with a search for lower electronic states, 2 runs (96 to 97 atoms): 29 to 36 s each on 16 vCPUs (AMD EPYC).", "rev-vdW-DF2 force constants of an adsorbate by finite differences in the DFT code (97 atoms): 831 s on 16 vCPUs (Intel Xeon)."]}